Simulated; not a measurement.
{"material": "amorphous Si₀.₆Pr₀.₄O₁.₈ on SiGe₃", "family": "amorphous insulators on silicon, germanium and other cubic channels", "design": {"channel": "SiGe3", "host": "Si", "guest": "Pr", "share": 0.4, "nitrogen": 0}, "what": "one periodic stack of amorphous Si₀.₆Pr₀.₄O₁.₈ and SiGe₃(001), with two interfaces", "formula": "Pr18Ge64O97Si51", "method": "A stack is periodic, with two abrupt interfaces on SiGe₃(001), and has no native oxide, interlayer, hydrogen or fixed charge. The insulator has just enough extra anions to take the electrons of the faces' cut bonds. The channel is an unstrained, ordered cell of eight atoms, and not a random alloy. The insulator was melted and quenched between the faces by the learned potential PET-MAD, with every mass set to 25 u, under restraints that keep the channel whole, its back bonds free of anions, the anions apart and the film unpolarised. Then r²SCAN relaxed it for up to about eight steps at one k-point, with the channel's inner planes held, and lined up the two sides by the potentials at their atoms. The insulator's edges are medians over 6 cells of the glass alone, which PET-MAD quenched and r²SCAN relaxed. They are from PBE0 with 1/ε∞ of exact exchange, in one snapshot of PET-MAD's zero-point and 300 K vibrations. The channel's edges are HSE06's at r²SCAN's lattice, with the valence edge raised as spin–orbit coupling raises r²SCAN's. The code is our DFT code, but for the channel's lattice and spin–orbit shift and the glass's ε∞, which are VASP's.", "check_against_measurements": {"summary": "This method failed its check, against internal photoemission from one group on 12 channels and photoemission from seven groups on silicon. Between channels, a change in the insulator's conduction edge over the channel's valence edge was 0.68 eV off (root mean square), where 0.5 was allowed and predicting no change gives 0.70. A change of insulator was 0.69 eV off for electrons, against 0.64, and 0.87 for holes, against 0.92. Without silica, both were about twice as far off as predicting no change. Against internal photoemission, the conduction edges of insulators other than silica lay 0.5 eV too low on silicon, on average, and 0.5 eV too high on germanium. Barriers for holes were 0.7 eV too high on average, and Al₂O₃'s and HfO₂'s on silicon 0.9 to 2.3 eV too high. Nine of the alloy channels weren't compared, SiGe among them. The channel's gap, which the barrier for electrons subtracts, is unchecked, as are the density, the permittivity and the bonds.", "properties": {}}, "known_limit": "Where our DFT code holds a lanthanide's 4f shell in the core, it uses pslibrary's PAW files with an added f projector. That projector was set by agreement with VASP, so a repeat in VASP isn't wholly independent.", "caveats": ["The potential feels no long-range field, and it sets where the ions near the interface end up, and so the interface's dipole. Melting eight pairs again in r²SCAN moved their mean barriers by up to 0.7 eV, and the standard errors leave that out.", "A stack has a gap if r²SCAN gives it over 0.3 eV at its one k-point. The others are averaged in, and the mean is unsound if they are the majority.", "The learned potential treated Pr as La. DFT has Pr with its 4f shell in the core, so the edges leave out any 4f levels.", "By our own rule, a cell is partly crystallised if its cations' strongest Bragg peak is over half a perfect crystal's. Glassy ones have 0.15 to 0.4 of it, and some lie between.", "The hybrid's gaps of these glasses can miss those of real films by about 2 eV either way. Silica's is 9.9 eV against a measured 8.9 (Afanas'ev and Stesmans, 2000)."], "this_stack": {"electron_barrier_ev": 3.107, "hole_barrier_ev": 3.27, "r2scan_gap_at_one_k_point_ev": 0.192}, "mean_of_all_stacks": {"electron_barrier_ev": 3.258, "hole_barrier_ev": 3.117, "percent_with_a_gap": 90.0}, "partly_crystallised": false, "strongest_bragg_peak_of_the_cations": 0.155, "mean_atom_of_the_channel_faces": {"bonds_to_insulator_anions": 2.062, "bonds_to_insulator_cations": 0.0, "bonds_along_the_face": 0.0, "share_with_under_four_bonds": 0.125}, "largest_force_left_ev_angstrom": 0.167, "quench_ps": 14.4, "structure_from_learned_potential": {"lattice_angstrom": [[11.229, 0.0, 0.0], [0.0, 11.229, 0.0], [0.0, 0.0, 32.254]], "sites_fractional": [["Ge", 0.0194, 0.0355, 0.4324], ["Ge", 0.2274, 0.2522, 0.4342], ["Ge", 0.0107, 0.5085, 0.4276], ["Ge", 0.2331, 0.7204, 0.4327], ["Ge", 0.5197, 0.0154, 0.4301], ["Ge", 0.7263, 0.2349, 0.4335], ["Ge", 0.5351, 0.5252, 0.4532], ["Ge", 0.7514, 0.7372, 0.4302], ["Ge", 0.3694, 0.1299, 0.3923], ["Ge", 0.3912, 0.6113, 0.3953], ["Ge", 0.8699, 0.1299, 0.3888], ["Ge", 0.872, 0.6189, 0.3853], ["Si", 0.1267, 0.377, 0.3851], ["Si", 0.1262, 0.8778, 0.394], ["Si", 0.6195, 0.3885, 0.395], ["Si", 0.633, 0.8767, 0.3892], ["Si", 0.2489, 0.9983, 0.3499], ["Si", 0.2565, 0.5028, 0.3484], ["Si", 0.7524, 0.9994, 0.3473], ["Si", 0.7444, 0.4927, 0.3477], ["Ge", 0.9993, 0.2514, 0.3464], ["Ge", 0.003, 0.7552, 0.3487], ["Ge", 0.5014, 0.2568, 0.3505], ["Ge", 0.5002, 0.7503, 0.3497], ["Ge", 0.1264, 0.1236, 0.3046], ["Ge", 0.3736, 0.3764, 0.3046], ["Ge", 0.1264, 0.6236, 0.3046], ["Ge", 0.3736, 0.8764, 0.3046], ["Ge", 0.6264, 0.1236, 0.3046], ["Ge", 0.8736, 0.3764, 0.3046], ["Ge", 0.6264, 0.6236, 0.3046], ["Ge", 0.8736, 0.8764, 0.3046], ["Ge", 0.0014, 0.9986, 0.2601], ["Ge", 0.2486, 0.2514, 0.2601], ["Ge", 0.0014, 0.4986, 0.2601], ["Ge", 0.2486, 0.7514, 0.2601], ["Ge", 0.5014, 0.9986, 0.2601], ["Ge", 0.7486, 0.2514, 0.2601], ["Ge", 0.5014, 0.4986, 0.2601], ["Ge", 0.7486, 0.7514, 0.2601], ["Ge", 0.3736, 0.1236, 0.2166], ["Ge", 0.3736, 0.6236, 0.2166], ["Ge", 0.8736, 0.1236, 0.2166], ["Ge", 0.8736, 0.6236, 0.2166], ["Si", 0.1264, 0.3764, 0.2166], ["Si", 0.1264, 0.8764, 0.2166], ["Si", 0.6264, 0.3764, 0.2166], ["Si", 0.6264, 0.8764, 0.2166], ["Si", 0.2486, 0.9986, 0.1741], ["Si", 0.2486, 0.4986, 0.1741], ["Si", 0.7486, 0.9986, 0.1741], ["Si", 0.7486, 0.4986, 0.1741], ["Ge", 0.0014, 0.2514, 0.1741], ["Ge", 0.0014, 0.7514, 0.1741], ["Ge", 0.5014, 0.2514, 0.1741], ["Ge", 0.5014, 0.7514, 0.1741], ["Ge", 0.1264, 0.1236, 0.1306], ["Ge", 0.3736, 0.3764, 0.1306], ["Ge", 0.1264, 0.6236, 0.1306], ["Ge", 0.3736, 0.8764, 0.1306], ["Ge", 0.6264, 0.1236, 0.1306], ["Ge", 0.8736, 0.3764, 0.1306], ["Ge", 0.6264, 0.6236, 0.1306], ["Ge", 0.8736, 0.8764, 0.1306], ["Ge", 0.0021, 0.0028, 0.0884], ["Ge", 0.2482, 0.2491, 0.0842], ["Ge", 0.0045, 0.4958, 0.0851], ["Ge", 0.2532, 0.7468, 0.0869], ["Ge", 0.4992, 0.0034, 0.0832], ["Ge", 0.7458, 0.2511, 0.0846], ["Ge", 0.5023, 0.4996, 0.0864], ["Ge", 0.7444, 0.7474, 0.0834], ["Ge", 0.3679, 0.1231, 0.0362], ["Ge", 0.3649, 0.6054, 0.0413], ["Ge", 0.8762, 0.1217, 0.0433], ["Ge", 0.8713, 0.6113, 0.0407], ["Si", 0.1395, 0.3853, 0.0401], ["Si", 0.1417, 0.8911, 0.0499], ["Si", 0.5957, 0.3533, 0.0457], ["Si", 0.6267, 0.8814, 0.0391], ["Si", 0.2642, 0.9739, 0.9874], ["Si", 0.2609, 0.478, 0.9823], ["Si", 0.7875, 0.9722, 0.0008], ["Si", 0.8267, 0.4936, 0.9781], ["Ge", 0.9961, 0.2622, 0.0008], ["Ge", 0.9991, 0.7728, 0.014], ["Ge", 0.4776, 0.2663, 0.9896], ["Ge", 0.4823, 0.7573, 0.9992], ["Pr", 0.6981, 0.2777, 0.9322], ["O", 0.2688, 0.7491, 0.4856], ["O", 0.3056, 0.4153, 0.8479], ["O", 0.5451, 0.8566, 0.8691], ["O", 0.4674, 0.9344, 0.4738], ["Si", 0.7911, 0.9824, 0.9087], ["O", 0.4404, 0.1783, 0.6744], ["O", 0.2271, 0.7649, 0.5671], ["O", 0.5684, 0.0643, 0.8302], ["O", 0.0695, 0.0582, 0.5963], ["O", 0.725, 0.849, 0.9196], ["Pr", 0.4359, 0.6955, 0.7594], ["Si", 0.9554, 0.4372, 0.6238], ["O", 0.1002, 0.4582, 0.8063], ["O", 0.089, 0.648, 0.7126], ["O", 0.203, 0.277, 0.6209], ["O", 0.7146, 0.6874, 0.6668], ["O", 0.8766, 0.3521, 0.9777], ["Si", 0.7963, 0.2862, 0.7918], ["O", 0.2675, 0.9549, 0.5209], ["Si", 0.3173, 0.068, 0.9003], ["O", 0.1844, 0.2837, 0.7315], ["O", 0.3552, 0.9836, 0.8612], ["O", 0.8774, 0.5633, 0.6356], ["O", 0.6991, 0.4698, 0.9579], ["O", 0.6489, 0.643, 0.4557], ["O", 0.7703, 0.4787, 0.7365], ["Si", 0.0066, 0.385, 0.8379], ["O", 0.7992, 0.2688, 0.4781], ["O", 0.0101, 0.9636, 0.7674], ["Pr", 0.5141, 0.0323, 0.7257], ["Si", 0.9225, 0.8728, 0.4993], ["O", 0.9858, 0.3755, 0.6677], ["O", 0.4931, 0.1979, 0.5961], ["Si", 0.7246, 0.0464, 0.832], ["O", 0.8872, 0.871, 0.9913], ["O", 0.4737, 0.5276, 0.7049], ["O", 0.368, 0.3822, 0.9724], ["O", 0.8784, 0.2667, 0.7505], ["O", 0.1475, 0.4365, 0.9551], ["O", 0.0111, 0.4625, 0.8812], ["Pr", 0.2108, 0.1585, 0.5568], ["O", 0.3751, 0.1968, 0.8919], ["O", 0.9067, 0.8828, 0.6185], ["O", 0.3099, 0.5526, 0.7812], ["Si", 0.3849, 0.5696, 0.669], ["Pr", 0.8615, 0.2214, 0.5422], ["O", 0.474, 0.8918, 0.5566], ["Pr", 0.2022, 0.9778, 0.7938], ["O", 0.5713, 0.3181, 0.5351], ["O", 0.0888, 0.481, 0.6046], ["O", 0.667, 0.1457, 0.7125], ["Si", 0.2938, 0.2175, 0.7553], ["O", 0.8274, 0.8794, 0.5349], ["Pr", 0.1359, 0.4583, 0.5183], ["O", 0.9413, 0.9996, 0.914], ["O", 0.3201, 0.6879, 0.69], ["Si", 0.9336, 0.5756, 0.8978], ["O", 0.6201, 0.1233, 0.4488], ["O", 0.1066, 0.8376, 0.8359], ["Si", 0.6044, 0.7782, 0.9063], ["O", 0.059, 0.2609, 0.8504], ["Si", 0.235, 0.5131, 0.8206], ["O", 0.6565, 0.3131, 0.7855], ["Si", 0.4498, 0.104, 0.6322], ["O", 0.8729, 0.7916, 0.4605], ["O", 0.0582, 0.8269, 0.5111], ["Si", 0.6751, 0.5364, 0.8627], ["O", 0.5185, 0.7622, 0.9461], ["O", 0.4373, 0.6239, 0.6262], ["O", 0.6084, 0.6467, 0.8853], ["O", 0.4293, 0.114, 0.5254], ["O", 0.1558, 0.8372, 0.6712], ["Pr", 0.1941, 0.3164, 0.9022], ["O", 0.3077, 0.8271, 0.9819], ["Si", 0.1337, 0.7373, 0.8695], ["Pr", 0.0033, 0.4376, 0.7338], ["O", 0.8128, 0.5668, 0.8721], ["O", 0.9467, 0.0074, 0.4804], ["O", 0.802, 0.847, 0.7126], ["Si", 0.9482, 0.0233, 0.6208], ["O", 0.7163, 0.0993, 0.887], ["O", 0.6633, 0.5544, 0.8118], ["Si", 0.0599, 0.0599, 0.9319], ["O", 0.1272, 0.9849, 0.9682], ["O", 0.0687, 0.2773, 0.5366], ["Si", 0.1995, 0.8207, 0.5227], ["O", 0.5309, 0.9847, 0.6374], ["Pr", 0.3546, 0.8286, 0.6173], ["O", 0.0386, 0.1952, 0.95], ["Pr", 0.9045, 0.8299, 0.8048], ["O", 0.2466, 0.8068, 0.7498], ["Si", 0.2214, 0.4182, 0.6147], ["O", 0.7336, 0.9722, 0.7864], ["O", 0.7568, 0.0435, 0.9577], ["O", 0.0903, 0.7175, 0.9725], ["O", 0.3454, 0.0209, 0.9465], ["Si", 0.7519, 0.5792, 0.7714], ["O", 0.6578, 0.0966, 0.5455], ["O", 0.2825, 0.4728, 0.6564], ["Pr", 0.4704, 0.2864, 0.8281], ["O", 0.8801, 0.6357, 0.7809], ["Pr", 0.6983, 0.926, 0.5847], ["O", 0.5536, 0.8282, 0.7069], ["O", 0.1306, 0.6041, 0.4454], ["O", 0.9999, 0.6965, 0.8839], ["O", 0.2129, 0.7843, 0.9083], ["Pr", 0.1742, 0.136, 0.6713], ["O", 0.2045, 0.626, 0.8502], ["O", 0.4402, 0.8955, 0.7939], ["O", 0.6556, 0.4532, 0.6447], ["O", 0.8047, 0.9399, 0.8567], ["O", 0.9761, 0.0534, 0.6698], ["O", 0.879, 0.3738, 0.589], ["Pr", 0.5291, 0.4696, 0.5806], ["O", 0.4294, 0.2727, 0.7539], ["O", 0.9102, 0.5701, 0.9465], ["O", 0.2931, 0.0814, 0.733], ["Si", 0.6826, 0.7669, 0.7083], ["O", 0.3169, 0.0492, 0.6198], ["O", 0.833, 0.0893, 0.6016], ["O", 0.2606, 0.3328, 0.4784], ["Pr", 0.9503, 0.7571, 0.6686], ["Pr", 0.603, 0.3463, 0.7114], ["O", 0.2939, 0.6056, 0.9567], ["O", 0.8031, 0.1643, 0.8186], ["O", 0.8764, 0.3893, 0.8161], ["Si", 0.7265, 0.5745, 0.6332], ["Si", 0.4174, 0.9675, 0.5195], ["O", 0.1296, 0.1349, 0.4514], ["Si", 0.1943, 0.7468, 0.7083], ["O", 0.6296, 0.4032, 0.8746], ["O", 0.1687, 0.0793, 0.897], ["Si", 0.2227, 0.7301, 0.9549], ["O", 0.9751, 0.4528, 0.4755], ["O", 0.3021, 0.4374, 0.5734], ["O", 0.6775, 0.6161, 0.5888], ["Si", 0.481, 0.9471, 0.8381], ["Pr", 0.8523, 0.0648, 0.7309], ["O", 0.2832, 0.1827, 0.8041], ["Si", 0.5455, 0.1834, 0.5481], ["O", 0.6658, 0.6831, 0.7497]]}, "structure_after_r2scan": {"lattice_angstrom": [[11.229, 0.0, 0.0], [0.0, 11.229, 0.0], [0.0, 0.0, 32.254]], "sites_fractional": [["Ge", 0.02, 0.0393, 0.4356], ["Ge", 0.2281, 0.2532, 0.4355], ["Ge", 0.0046, 0.5115, 0.4285], ["Ge", 0.2315, 0.7206, 0.4356], ["Ge", 0.5177, 0.0165, 0.4317], ["Ge", 0.7224, 0.2368, 0.4376], ["Ge", 0.5397, 0.5301, 0.4567], ["Ge", 0.7495, 0.7416, 0.4316], ["Ge", 0.3693, 0.1315, 0.3933], ["Ge", 0.3913, 0.6115, 0.3956], ["Ge", 0.8689, 0.1322, 0.3905], ["Ge", 0.8691, 0.6231, 0.3859], ["Si", 0.1236, 0.3782, 0.387], ["Si", 0.1251, 0.8795, 0.395], ["Si", 0.6169, 0.39, 0.3948], ["Si", 0.6306, 0.8784, 0.3904], ["Si", 0.2491, 0.9995, 0.3506], ["Si", 0.2553, 0.5023, 0.3495], ["Si", 0.7521, 0.0001, 0.3485], ["Si", 0.7444, 0.4929, 0.3482], ["Ge", 0.9992, 0.2517, 0.3473], ["Ge", 0.0034, 0.7557, 0.3492], ["Ge", 0.5023, 0.2563, 0.3507], ["Ge", 0.5003, 0.7501, 0.3502], ["Ge", 0.1264, 0.1236, 0.3046], ["Ge", 0.3736, 0.3764, 0.3046], ["Ge", 0.1264, 0.6236, 0.3046], ["Ge", 0.3736, 0.8764, 0.3046], ["Ge", 0.6264, 0.1236, 0.3046], ["Ge", 0.8736, 0.3764, 0.3046], ["Ge", 0.6264, 0.6236, 0.3046], ["Ge", 0.8736, 0.8764, 0.3046], ["Ge", 0.0014, 0.9986, 0.2601], ["Ge", 0.2486, 0.2514, 0.2601], ["Ge", 0.0014, 0.4986, 0.2601], ["Ge", 0.2486, 0.7514, 0.2601], ["Ge", 0.5014, 0.9986, 0.2601], ["Ge", 0.7486, 0.2514, 0.2601], ["Ge", 0.5014, 0.4986, 0.2601], ["Ge", 0.7486, 0.7514, 0.2601], ["Ge", 0.3736, 0.1236, 0.2166], ["Ge", 0.3736, 0.6236, 0.2166], ["Ge", 0.8736, 0.1236, 0.2166], ["Ge", 0.8736, 0.6236, 0.2166], ["Si", 0.1264, 0.3764, 0.2166], ["Si", 0.1264, 0.8764, 0.2166], ["Si", 0.6264, 0.3764, 0.2166], ["Si", 0.6264, 0.8764, 0.2166], ["Si", 0.2486, 0.9986, 0.1741], ["Si", 0.2486, 0.4986, 0.1741], ["Si", 0.7486, 0.9986, 0.1741], ["Si", 0.7486, 0.4986, 0.1741], ["Ge", 0.0014, 0.2514, 0.1741], ["Ge", 0.0014, 0.7514, 0.1741], ["Ge", 0.5014, 0.2514, 0.1741], ["Ge", 0.5014, 0.7514, 0.1741], ["Ge", 0.1264, 0.1236, 0.1306], ["Ge", 0.3736, 0.3764, 0.1306], ["Ge", 0.1264, 0.6236, 0.1306], ["Ge", 0.3736, 0.8764, 0.1306], ["Ge", 0.6264, 0.1236, 0.1306], ["Ge", 0.8736, 0.3764, 0.1306], ["Ge", 0.6264, 0.6236, 0.1306], ["Ge", 0.8736, 0.8764, 0.1306], ["Ge", 0.0033, 0.0017, 0.0885], ["Ge", 0.2475, 0.2482, 0.0838], ["Ge", 0.0041, 0.4957, 0.0852], ["Ge", 0.2549, 0.7465, 0.0868], ["Ge", 0.4991, 0.0023, 0.0835], ["Ge", 0.7511, 0.2487, 0.0852], ["Ge", 0.5008, 0.5036, 0.0863], ["Ge", 0.7439, 0.7465, 0.083], ["Ge", 0.3657, 0.1179, 0.036], ["Ge", 0.3606, 0.6044, 0.0395], ["Ge", 0.879, 0.1199, 0.0426], ["Ge", 0.8726, 0.6119, 0.0402], ["Si", 0.138, 0.3856, 0.0396], ["Si", 0.1407, 0.8886, 0.0493], ["Si", 0.5904, 0.3455, 0.0495], ["Si", 0.6248, 0.8813, 0.0385], ["Si", 0.2566, 0.9704, 0.9877], ["Si", 0.2589, 0.4716, 0.9824], ["Si", 0.7844, 0.9725, 0.001], ["Si", 0.8262, 0.493, 0.9786], ["Ge", 0.9956, 0.2628, 0.0], ["Ge", 0.9964, 0.7728, 0.0138], ["Ge", 0.4802, 0.2675, 0.9921], ["Ge", 0.4784, 0.7576, 0.998], ["Pr", 0.6898, 0.2856, 0.93], ["O", 0.2582, 0.744, 0.4897], ["O", 0.2962, 0.4152, 0.8458], ["O", 0.5388, 0.8534, 0.8657], ["O", 0.4611, 0.9345, 0.475], ["Si", 0.7845, 0.9879, 0.9086], ["O", 0.4285, 0.2006, 0.6724], ["O", 0.2136, 0.7772, 0.5702], ["O", 0.5633, 0.0662, 0.8304], ["O", 0.0333, 0.0823, 0.5884], ["O", 0.7153, 0.856, 0.9194], ["Pr", 0.4263, 0.7029, 0.7552], ["Si", 0.9601, 0.4355, 0.6251], ["O", 0.095, 0.4608, 0.8029], ["O", 0.0733, 0.6497, 0.7122], ["O", 0.2061, 0.2921, 0.6129], ["O", 0.711, 0.6822, 0.667], ["O", 0.8705, 0.3498, 0.9795], ["Si", 0.7861, 0.2909, 0.7893], ["O", 0.257, 0.9575, 0.5202], ["Si", 0.3126, 0.0663, 0.8999], ["O", 0.1739, 0.2965, 0.7334], ["O", 0.3506, 0.9829, 0.8606], ["O", 0.8744, 0.5533, 0.6407], ["O", 0.6942, 0.4744, 0.962], ["O", 0.6489, 0.649, 0.4588], ["O", 0.7623, 0.4849, 0.7365], ["Si", 0.0021, 0.3853, 0.8339], ["O", 0.7935, 0.2735, 0.4819], ["O", 0.002, 0.9717, 0.7655], ["Pr", 0.4942, 0.0366, 0.7182], ["Si", 0.914, 0.8802, 0.5014], ["O", 0.0043, 0.369, 0.6672], ["O", 0.4732, 0.2081, 0.5934], ["Si", 0.7198, 0.0521, 0.8314], ["O", 0.8829, 0.8699, 0.9919], ["O", 0.4691, 0.538, 0.7038], ["O", 0.3776, 0.387, 0.9776], ["O", 0.8657, 0.2674, 0.7478], ["O", 0.1539, 0.4183, 0.9539], ["O", 0.0114, 0.4587, 0.8785], ["Pr", 0.199, 0.16, 0.5538], ["O", 0.3687, 0.1963, 0.8917], ["O", 0.889, 0.8996, 0.6201], ["O", 0.3115, 0.5543, 0.78], ["Si", 0.3821, 0.5786, 0.6672], ["Pr", 0.8694, 0.2197, 0.5451], ["O", 0.4623, 0.9044, 0.5588], ["Pr", 0.1938, 0.9787, 0.7901], ["O", 0.547, 0.3296, 0.532], ["O", 0.0851, 0.4937, 0.6044], ["O", 0.6534, 0.1468, 0.7135], ["Si", 0.2828, 0.2217, 0.7544], ["O", 0.8158, 0.8921, 0.5359], ["Pr", 0.1373, 0.4657, 0.5152], ["O", 0.9353, 0.0011, 0.9147], ["O", 0.3084, 0.6904, 0.689], ["Si", 0.9312, 0.5686, 0.8964], ["O", 0.6172, 0.1237, 0.4514], ["O", 0.0975, 0.8445, 0.8362], ["Si", 0.5978, 0.7821, 0.9048], ["O", 0.0486, 0.2585, 0.8459], ["Si", 0.2304, 0.5152, 0.8177], ["O", 0.6463, 0.3213, 0.7846], ["Si", 0.4267, 0.1212, 0.6309], ["O", 0.8675, 0.8006, 0.4621], ["O", 0.0473, 0.829, 0.514], ["Si", 0.6677, 0.537, 0.8621], ["O", 0.5099, 0.7681, 0.9446], ["O", 0.4347, 0.64, 0.6258], ["O", 0.6089, 0.6481, 0.8867], ["O", 0.4145, 0.1197, 0.5234], ["O", 0.1416, 0.832, 0.668], ["Pr", 0.1852, 0.3085, 0.8968], ["O", 0.3013, 0.8233, 0.9812], ["Si", 0.1256, 0.7379, 0.8674], ["Pr", 0.9864, 0.4489, 0.7342], ["O", 0.8066, 0.5497, 0.8739], ["O", 0.9466, 0.015, 0.4838], ["O", 0.795, 0.8495, 0.7098], ["Si", 0.9295, 0.0394, 0.6206], ["O", 0.7109, 0.1057, 0.8877], ["O", 0.6578, 0.5613, 0.812], ["Si", 0.0549, 0.06, 0.9317], ["O", 0.1202, 0.9848, 0.9682], ["O", 0.0632, 0.2895, 0.5342], ["Si", 0.1886, 0.8244, 0.5246], ["O", 0.505, 0.9998, 0.6396], ["Pr", 0.3385, 0.8403, 0.62], ["O", 0.035, 0.196, 0.9494], ["Pr", 0.8983, 0.8397, 0.8039], ["O", 0.2338, 0.8094, 0.7475], ["Si", 0.2208, 0.4347, 0.6103], ["O", 0.7348, 0.9768, 0.7865], ["O", 0.7538, 0.0462, 0.9585], ["O", 0.0853, 0.7171, 0.9721], ["O", 0.3378, 0.0189, 0.9464], ["Si", 0.7428, 0.5875, 0.7707], ["O", 0.6435, 0.1112, 0.5452], ["O", 0.2859, 0.4768, 0.6533], ["Pr", 0.462, 0.2847, 0.8262], ["O", 0.8704, 0.6444, 0.7809], ["Pr", 0.6818, 0.9466, 0.5845], ["O", 0.5469, 0.8324, 0.7032], ["O", 0.1312, 0.6018, 0.4458], ["O", 0.9928, 0.6919, 0.8822], ["O", 0.2058, 0.7785, 0.9071], ["Pr", 0.1532, 0.1817, 0.6704], ["O", 0.197, 0.6296, 0.8463], ["O", 0.4323, 0.9021, 0.791], ["O", 0.6457, 0.449, 0.6458], ["O", 0.7992, 0.9468, 0.8569], ["O", 0.9718, 0.0745, 0.6679], ["O", 0.8801, 0.369, 0.5925], ["Pr", 0.5215, 0.4757, 0.5811], ["O", 0.4189, 0.2767, 0.7537], ["O", 0.9131, 0.5608, 0.9456], ["O", 0.2773, 0.0918, 0.7288], ["Si", 0.675, 0.7691, 0.7063], ["O", 0.2928, 0.0657, 0.6208], ["O", 0.807, 0.104, 0.606], ["O", 0.2626, 0.3331, 0.48], ["Pr", 0.9379, 0.756, 0.6643], ["Pr", 0.5887, 0.3478, 0.7111], ["O", 0.285, 0.6004, 0.9564], ["O", 0.7911, 0.1747, 0.819], ["O", 0.8725, 0.3945, 0.8118], ["Si", 0.7232, 0.5662, 0.6345], ["Si", 0.4067, 0.9724, 0.5196], ["O", 0.1317, 0.1365, 0.4546], ["Si", 0.1798, 0.7467, 0.7064], ["O", 0.6159, 0.4056, 0.8741], ["O", 0.1639, 0.0803, 0.8971], ["Si", 0.2171, 0.7263, 0.9537], ["O", 0.9639, 0.4679, 0.4772], ["O", 0.2989, 0.4685, 0.5701], ["O", 0.6821, 0.6061, 0.5892], ["Si", 0.475, 0.9486, 0.8358], ["Pr", 0.8416, 0.0664, 0.728], ["O", 0.2759, 0.1784, 0.8028], ["Si", 0.5287, 0.1948, 0.5456], ["O", 0.6551, 0.6906, 0.7492]]}, "definitions": "The barrier for holes is the channel's valence edge less the insulator's, and that for electrons is the insulator's conduction edge less the channel's. By our own rule, the glass's valence edge passes over one filled level for every 20 anions, which in oxides usually puts it 0.2 to 0.7 eV under the highest, and with nitrogen can put it further. Its conduction edge passes over up to as many empty levels that are spread over fewer than ten atoms.", "run_times": ["r²SCAN and HSE06 on the channel's crystal in our DFT code (8 atoms): 227 s on 16 vCPUs (AMD EPYC).", "melt, quench and vibrations of the glass with PET-MAD, 6 runs (112 atoms): 1,250 to 3,687 s each on 4 vCPUs (AMD EPYC, Intel Xeon).", "r²SCAN relaxation of the glass in our DFT code, 6 runs (112 atoms): 266 to 708 s each on 16 vCPUs (Intel Xeon).", "levels of the glass in our DFT code, once with HSE06 and twice with dielectric-dependent PBE0, 6 runs (112 atoms): 241 to 460 s each on 16 vCPUs (AMD EPYC, Intel Xeon).", "melt and quench of the insulator on the channel with PET-MAD, 10 runs (230 atoms): 433 to 1,594 s each on 16 vCPUs (AMD EPYC, Intel Xeon).", "r²SCAN relaxation of the stack in our DFT code, 10 runs (230 atoms): 248 to 857 s each on 16 vCPUs (AMD EPYC, Intel Xeon)."]}